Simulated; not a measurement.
{"formula": "Ba2Mg2As2O", "space_group": "C2/m", "property": "Seebeck coefficient against doping and temperature", "of": {"carriers": "holes"}, "method": {"name": "Boltzmann equation at a constant relaxation time, on r²SCAN's bands with spin–orbit coupling", "program": "The DFT code and BoltzTraP2 26.3.1", "known_error": "In our only tests with gaps over 1 eV in r²SCAN, on three oxides and TiCoSb, whose gaps reach 2.2 eV, it fell short of all 14 measured coefficients, typically by a third."}, "notes": ["BoltzTraP2 interpolated the bands from 410 k-points that symmetry leaves distinct, and misses further points near the edges by about 1 meV.", "Each mass is that of one parabolic band with as many holes and the same conductivity or Seebeck coefficient.", "The values without an axis are for grains of all orientations side by side. In so low a symmetry the axes are the conductivity's principal ones, which are found anew at each doping and temperature.", "While one sign of carrier conducts, the coefficient depends on how the relaxation time changes with energy, and not on its length. The second set of values has scattering in proportion to the density of states, which in doped crystals missed measurements by more, nearly always falling short, and sometimes had the wrong sign.", "Doping only moves the Fermi level in the static crystal's bands, which is crude at 10²¹ per cm³. Phonon drag and polarons are left out, and whether the crystal can be so doped or so heated isn't calculated.", "The remaining notes are on the crystal's structure and ground state.", "The gap in r²SCAN is typically 20 to 30% too narrow, by our tests."], "caution": "Some of these results are doubtful; see the notes after them.", "values": {"net_doping_per_cm3": [1e+18, 1e+19, 1e+20, 1e+21], "seebeck_coefficient_microvolt_per_K": {"300 K": [604, 409, 225, 65], "600 K": [699, 501, 305, 124], "900 K": [752, 555, 358, 172]}, "seebeck_coefficient_with_scattering_by_density_of_states_microvolt_per_K": {"300 K": [467, 274, 122, 35], "600 K": [611, 414, 225, 71], "900 K": [673, 482, 287, 112]}, "seebeck_coefficient_by_axis_microvolt_per_K": {"best conducting": {"300 K": [641, 443, 246, 63], "600 K": [704, 506, 308, 118], "900 K": [749, 551, 353, 163]}, "second": {"300 K": [541, 346, 174, 57], "600 K": [666, 469, 277, 139], "900 K": [751, 554, 361, 209]}, "third": {"300 K": [593, 398, 221, 88], "600 K": [722, 524, 330, 140], "900 K": [771, 573, 373, 162]}}, "conductivity_over_relaxation_time_1e18_per_ohm_m_s": {"300 K": [0.028, 0.28, 2.6, 19], "600 K": [0.021, 0.21, 2.0, 16], "900 K": [0.016, 0.16, 1.6, 14]}, "conductivity_over_relaxation_time_by_axis_1e18_per_ohm_m_s": {"best conducting": {"300 K": [0.048, 0.48, 5.0, 42], "600 K": [0.041, 0.41, 4.0, 33], "900 K": [0.032, 0.32, 3.2, 27]}, "second": {"300 K": [0.026, 0.25, 1.9, 9.2], "600 K": [0.013, 0.13, 1.2, 8.3], "900 K": [0.0091, 0.091, 0.89, 7.9]}, "third": {"300 K": [0.01, 0.1, 0.92, 7.2], "600 K": [0.0079, 0.079, 0.77, 6.8], "900 K": [0.007, 0.07, 0.69, 5.9]}}, "undoped_seebeck_coefficient_microvolt_per_K": {"900 K": -519}, "undoped_seebeck_coefficient_with_scattering_by_density_of_states_microvolt_per_K": {"900 K": -854}, "undoped_seebeck_coefficient_by_axis_microvolt_per_K": {"best conducting": {"900 K": -470}, "second": {"900 K": -592}, "third": {"900 K": -589}}, "undoped_conductivity_over_relaxation_time_1e18_per_ohm_m_s": {"900 K": 0.00063}, "undoped_conductivity_over_relaxation_time_by_axis_1e18_per_ohm_m_s": {"best conducting": {"900 K": 0.0011}, "second": {"900 K": 0.00043}, "third": {"900 K": 0.00034}}, "undoped_carriers_of_each_sign_per_cm3": {"900 K": 8000000000000000.0}, "fermi_level_below_the_valence_band_top_eV": {"300 K": [-0.1, -0.04, 0.03, 0.13], "600 K": [-0.28, -0.16, -0.04, 0.11], "900 K": [-0.49, -0.31, -0.13, 0.07]}, "conductivity_mass_in_electron_masses": {"300 K": [1.0, 1.0, 1.1, 1.5], "600 K": [1.4, 1.4, 1.4, 1.8], "900 K": [1.8, 1.8, 1.8, 2.1]}, "seebeck_mass_in_electron_masses": {"300 K": [2.4, 2.4, 2.6, 2.2], "600 K": [2.5, 2.5, 2.5, 2.4], "900 K": [2.5, 2.5, 2.5, 2.5]}, "highest_power_factor_over_relaxation_time_1e10_W_per_m_K2_s": {"300 K": 15, "600 K": 28, "900 K": 40}, "doping_at_that_power_factor_per_cm3": {"300 K": 3e+20, "600 K": 5e+20, "900 K": 1e+21}, "seebeck_coefficient_at_that_power_factor_microvolt_per_K": {"300 K": 157, "600 K": 174, "900 K": 172}, "gap_of_these_bands_eV": 1.53}, "structure": {"cell": {"a": 12.26, "b": 4.296, "c": 7.592, "beta": 122.08}, "sites": [["Ba", "4i", 0.4502, 0, 0.698], ["Mg", "4i", 0.181, 0, 0.0736], ["As", "4i", 0.189, 0, 0.723], ["O", "2a", 0, 0, 0]], "relaxed_in": "r²SCAN", "starting_structure": "a calculated one from the Open Quantum Materials Database"}, "ground_state": {"method": "r²SCAN", "program": "dft", "energy_above_hull_meV_per_atom": 56, "magnetic_order": "none"}, "notes_on_the_results": {"notes": ["The bands have a gap of 1.53 eV, against a gap of 1.57 eV without spin–orbit coupling.", "Within 0.3 eV of their top, the valence bands have maxima at Γ (one valley), at a point near k = (0.88, 0, −0.18) (2 valleys, 0.04 eV lower) and at Γ (one valley, 0.20 eV lower). Here k is in the reciprocal axes of the conventional cell. Valleys with a barrier of under 15 meV between them count as one.", "The undoped values hang on the gap, and the coefficient above all on the assumption that electrons and holes have the same relaxation time. At 900 K they hold only for a perfect crystal, since a real one's defects can outnumber so few carriers. At 900 K the coefficient can be tens of μV/K off, since the sums count no state over 18 kT from the Fermi level. At 300 and 600 K the gap is too wide for the sums to give them.", "The highest power factor is sought among the dopings of 10¹⁷ to 10²¹ per cm³ that give the coefficient the carriers' own sign, and leave the Fermi level within 0.5 eV of the gap. At 900 K it is still rising at one of those limits."]}, "run_times": {"this_property": ["r²SCAN+SOC single point with band energies, 3 runs (7 atoms, 60 k-points): from 13 s (bands at 64 k-points) to 61 s (bands at 189 k-points) on 16 vCPUs (Intel Xeon), summing to 99 s.", "BoltzTraP2, band interpolation and Boltzmann transport (7 atoms, 7 bands, 410 irreducible k-points): 7 s on 4 vCPUs (Intel Xeon).", "BoltzTraP2, band interpolation and search for valleys (7 atoms, 7 bands, 410 irreducible k-points): 4 s on 4 vCPUs (Intel Xeon).", "Together these used 27 vCPU-minutes."]}}